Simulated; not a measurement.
{"formula": "Nb3SnB2", "space_group": "P6_3/mmc", "property": "electric field gradients and quadrupole couplings", "method": {"name": "r²SCAN", "program": "dft", "known_error": "In our tests on 74 crystals, 83 quadrupole couplings of various elements lay typically 10% from the measured ones, and within 25% four times in five, though small ones can be far off."}, "notes": ["The gradients are for atoms at rest. Vzz is the tensor's principal value of largest size. A coupling is the size of eQVzz/h, for the isotope's tabulated quadrupole moment Q (Stone, IAEA, INDC(NDS)-0833, 2021). A site's number counts its element's sites in the structure's order.", "Spin–orbit coupling is left out, which can move the gradients at and beside Sn. In our tests it moved some heavy elements' by next to nothing, and Bi's in Bi₂Se₃ by over half."], "caution": "Some of these results are doubtful; see the notes after them.", "values": {"sites": {"Nb1": {"Vzz_1e21_V_per_m2": -1.55, "asymmetry": 0.0, "isotope": "93Nb", "quadrupole_coupling_size_MHz": 12.0, "highest_NQR_line_MHz": 1.99}, "Nb2": {"Vzz_1e21_V_per_m2": 3.77, "asymmetry": 0.0, "isotope": "93Nb", "quadrupole_coupling_size_MHz": 29.2, "highest_NQR_line_MHz": 4.87}, "Sn": {"Vzz_1e21_V_per_m2": -26.8, "asymmetry": 0.0}, "B": {"Vzz_1e21_V_per_m2": 0.11, "asymmetry": 0.0, "Vzz_axis": "along c", "isotope": "11B", "quadrupole_coupling_size_MHz": 0.111, "highest_NQR_line_MHz": 0.056}}}, "structure": {"cell": {"a": 3.288, "c": 19.246}, "sites": [["Nb", "2a", 0, 0, 0], ["Nb", "4f", "1/3", "2/3", 0.1317], ["Sn", "2b", 0, 0, 0.25], ["B", "4f", "1/3", "2/3", 0.5699]], "relaxed_in": "r²SCAN", "starting_structure": "a calculated one from the Open Quantum Materials Database"}, "ground_state": {"method": "r²SCAN", "program": "dft", "energy_above_hull_meV_per_atom": 60, "magnetic_order": "none"}, "notes_on_the_results": {"notes": ["By Löwdin's projections, B's p orbital along the axis of Vzz holds 0.87 electrons, and the two across it 0.86 each on average. These counts move charge from anions to cations, so they compare only between sites with like neighbours, and to about 0.03 electron. In our tests an imbalance of under 0.2 electron followed the gradient poorly.", "At Nb1, Nb2 and Sn, a coarser mesh of k-points may change the gradient by up to a quarter, or by 0.04 × 10²¹ V/m² where it is small."]}, "run_times": {"this_property": ["r²SCAN single point with electric field gradients (12 atoms, 1,444 k-points): 10 s on 16 vCPUs (Intel Xeon).", "r²SCAN single point with electric field gradients (12 atoms, 675 k-points): 9 s on 4 vCPUs (AMD EPYC).", "r²SCAN single point (12 atoms, 675 k-points): 18 s on 4 vCPUs (AMD EPYC).", "Together these used 4.5 vCPU-minutes."]}}